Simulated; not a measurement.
{"formula": "Sr3CoMn2O9", "space_group": "C2/m", "property": "magnetocrystalline anisotropy and orbital moments", "method": {"name": "r²SCAN with spin–orbit coupling, by second variation with a local stand-in for r²SCAN's exchange–correlation kernel in the spins' response", "program": "dft", "known_error": "On 20 ferromagnetic metals in our tests, given their measured structures and orders, it had the measured easy direction for 15 and the anisotropy constant within a factor of two for 10, but another order can reverse its sign."}, "notes": ["These values belong to the calculated collinear order, which may well not be the real one, and another order would have others.", "The finest k-mesh has 1,960 points, with 101 empty bands and a smearing of 0.1 eV.", "An element's sites are numbered as they come in the structure.", "The remaining notes are on the crystal's structure and ground state.", "r²SCAN+U can choose the wrong magnetic order, or give one to a crystal that really has none.", "With a U, an order of the d orbitals can distort a crystal far more than it really does."], "caution": "The crystal's structure or ground state is in some doubt; see the notes after the results.", "values": {"anisotropy_constant_MJ_per_m3": null}, "structure": {"cell": {"a": 9.447, "b": 5.399, "c": 6.674, "beta": 90.36}, "sites": [["Sr", "2a", 0, 0, 0], ["Sr", "4i", 0.3333, 0, 0.6666], ["Co", "2c", 0, 0, 0.5], ["Mn", "4i", 0.3333, 0, 0.1673], ["O", "2b", 0, 0.5, 0], ["O", "4e", 0.25, 0.25, 0], ["O", "4i", 0.1728, 0, 0.328], ["O", "8j", 0.0839, 0.2533, 0.6712]], "relaxed_in": "r²SCAN+U (U = 2.3 eV on Co and 1.7 eV on Mn)", "starting_structure": "a calculated one from the Alexandria database"}, "ground_state": {"method": "r²SCAN+U", "program": "dft", "energy_above_hull_meV_per_atom": 49, "magnetic_order": "ferromagnetic", "kind_of_order_is_decided_in_this_method": false}, "notes_on_the_results": {"notes": ["None of the figures below is given as a value, since it is an oxide or a halide that comes out as a metal, which is often false and then spoils the anisotropy.", "Spin–orbit coupling is added to the collinear state by second variation. In r²SCAN the spin moments within atomic spheres are Co 2.96, Mn 2.50, O1 0.18, O2 0.17, O4 0.26, O3 0.23 μB. This calculation leaves out the U, so its moments and gap differ from the ground state's. The net spin moment gives μ₀M = 0.75 T. The magnetic atoms are taken to be those of Co and Mn.", "The easiest direction comes out as [304]. Spins along b cost 0.059 meV per magnetic atom more, and along [2 0 −3], the hardest, 0.117. The barrier between the first two is K = 0.167 MJ/m³, to within about 0.006 from the k-points and their smearing.", "Orbital moments within atomic spheres, in second variation, with the spins along [304] and then along b, and positive where parallel to the atom's spin: Co 0.070 and 0.064; Mn −0.015 and −0.015; O1 0.003 and 0.003; O4 0.003 and 0.002; O3 0.003 and 0.004 μB.", "The remaining notes are on the crystal's structure and ground state.", "The crystal's structure is within 0.1 Å of space group P-3m1.", "The crystal's relaxation began in space group P-3m1 with 15 atoms in the primitive cell, and didn't keep that symmetry.", "The ground state's Fermi level lies about 0.4 eV below a gap of about 0.6 eV, with 1 hole between them for every 15 atoms.", "The crystal comes out as a metal with its U, which suits insulators: a U favours moments, and an order of charges or orbitals that would open a gap can be missed."]}, "run_times": {"this_property": ["r²SCAN single point with force-theorem magnetic anisotropy, 2 runs (15 atoms, 245 k-points, spin-polarised): 81 s and 3.1 min (1,960-point k-mesh for the non-self-consistent bands) on 16 vCPUs (AMD EPYC).", "pymatgen, Ewald sums of magnetic dipoles: 1 s on 4 vCPUs (Intel Xeon).", "Together these used 71 vCPU-minutes."]}}